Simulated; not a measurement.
{"formula": "BaCr5S8", "space_group": "C2/m", "property": "relaxed structure and formation energy", "method": {"name": "r²SCAN", "program": "dft", "known_error": "On magnetic metals in our tests, it missed measured formation enthalpies by 0.08 eV per atom and volumes by 2% on average. Its competing phases and elements may have used any of our builds. Put on one zero, their energies agreed within 0.13 meV per atom in nine of ten, but about one magnetic run in fifty ended in another state."}, "notes": ["A learned potential took the relaxation's first steps, and DFT finished it. No distortion of lower symmetry was looked for, except any that an order of spins or orbitals brings, so the crystal may be unstable against one.", "The hull is built from a list of measured and predicted phases of these elements, in the same method. Most of those were relaxed by a learned potential and then loosely by DFT, which in a few left the potential's cell as it was.", "In our tests the cohesive energies of 22 transition metals missed by 0.4 eV per atom on average, and a compound carries its elements' errors in proportion.", "The states at the Fermi level are averaged over about 0.1 eV.", "A label such as Cr1 counts that element's sites, in the structure's order.", "The formation energy is relative to bcc Ba, antiferromagnetic bcc Cr and orthorhombic S₈.", "Our list of phases has no other structure of this formula, so none was compared.", "Without a U, r²SCAN can turn an insulating sulfide or selenide with moments into a metal, as r²SCAN did GaV₄S₈ in our tests, though most such metals had no gap in HSE06 either.", "r²SCAN can give a metal moments that are too large, or that the real one lacks, and can choose the wrong order.", "r²SCAN's large moments on Cr made several metals' volumes over 5% too large in our tests.", "r²SCAN puts the magnetic metals Cr, Fe and Co too low in energy beside many of their compounds, so this crystal's energy above the hull may be too high."], "caution": "Some of these results are doubtful; see the notes after them.", "values": {"formation_energy_eV_per_atom": -1.228, "energy_above_hull_meV_per_atom": 23, "cohesive_energy_eV_per_atom": 4.31, "band_gap_eV": 0.0, "states_at_fermi_level_per_eV_per_atom": 0.55, "unenhanced_sommerfeld_coefficient_mJ_per_K2_per_mol_of_atoms": 1.3, "density_g_per_cm3": 4.2, "volume_Å3_per_atom": 18.46, "magnetic_order": "antiferromagnetic", "kind_of_order_is_decided_in_this_method": false, "net_moment_μB_per_formula_unit": 0.0, "dimensions_of_bonding": 3, "is_polar": false, "nearest_neighbours_Å": {"Cr–S": 2.37, "Ba–S": 3.23}, "neighbours": {"Ba": "10 S (4 at 3.23, 4 at 3.41 and 2 at 3.55 Å)", "Cr1": "6 S (4 at 2.38 and 2 at 2.41 Å) [CrS₆ octahedron, angles 83 to 97°]", "Cr2 and Cr3": "6 S at 2.37 to 2.54 Å and 1 Cr at 3.04 Å [CrS₆ octahedron, angles 85 to 97°]", "S1": "4 Cr (2 at 2.38, 1 at 2.40 and 1 at 2.43 Å) and 1 Ba at 3.55 Å", "S2": "5 Cr (1 at 2.41, 2 at 2.52 and 2 at 2.54 Å)", "S3 and S4": "3 Cr at 2.37 to 2.41 Å and 2 Ba at 3.23 to 3.41 Å"}, "shortest_distances_of_other_pairs_Å": {"Ba–Ba": 3.57}, "lowest_mixture_of_other_formulas": [{"formula": "BaCr10S16", "space_group": "P-1", "share_of_atoms": 0.643, "formation_energy_eV_per_atom": -1.179, "structure_is_from": "the Materials Project"}, {"formula": "BaCr2S4", "space_group": "Pmmn", "share_of_atoms": 0.333, "formation_energy_eV_per_atom": -1.477, "structure_is_by_analogy": true}, {"formula": "Cr", "share_of_atoms": 0.024}], "energy_above_that_mixture_meV_per_atom": 23}, "structure": {"cell": {"a": 17.494, "b": 3.574, "c": 8.576, "beta": 105.42}, "sites": [["Ba", "2a", 0, 0, 0], ["Cr", "2d", 0, 0.5, 0.5], ["Cr", "4i", 0.1568, 0, 0.4711], ["Cr", "4i", 0.2056, 0, 0.8384], ["S", "4i", 0.0739, 0, 0.653], ["S", "4i", 0.2642, 0, 0.3445], ["S", "4i", 0.3359, 0, 0.0136], ["S", "4i", 0.4182, 0, 0.6856]], "relaxed_in": "r²SCAN", "before_relaxation": {"source": "a calculated one from the Alexandria database", "space_group": "C2/m", "cell": {"a": 17.678, "b": 3.573, "c": 8.515, "beta": 104.88}, "sites": [["Ba", "2a", 0, 0, 0], ["Cr", "2d", 0, 0.5, 0.5], ["Cr", "4i", 0.1575, 0, 0.4707], ["Cr", "4i", 0.2032, 0, 0.8329], ["S", "4i", 0.074, 0, 0.6544], ["S", "4i", 0.2643, 0, 0.3461], ["S", "4i", 0.3322, 0, 0.0126], ["S", "4i", 0.4157, 0, 0.6813]]}}, "notes_on_the_results": {"notes": ["Through its 10 S, Ba shares faces with 2 Ba and 2 Cr, edges with 6 Cr, and corners with 14 Cr. Through its 6 S, Cr1 shares edges with 4 Ba and 6 Cr, and corners with 4 Cr (Cr–S–Cr 130°). Through its 6 S, Cr2 shares a face with 1 Cr, edges with 1 Ba and 6 Cr, and corners with 3 Ba and 4 Cr (Cr–S–Cr 127 to 136°). Through its 6 S, Cr3 shares faces with 1 Ba and 1 Cr, edges with 4 Cr, and corners with 4 Ba and 6 Cr (Cr–S–Cr 127 to 136°).", "The relaxed crystal is itself among the listed phases, one from Alexandria.", "The magnetic order is undecided, since the lowest states are too close to rank with confidence.", "Its Fermi level lies about 0.1 eV above a gap of about 0.9 eV, with 2 electrons between them for every 28 atoms."]}, "run_times": {"relaxation_and_ground_state": ["The learned potential PET-OMat, first guess at the structure, which DFT may not use (14 atoms): 11 s on 4 vCPUs (AMD EPYC).", "r²SCAN single point (14 atoms, 60 k-points, spin-polarised): 17 s on 4 vCPUs (Intel Xeon).", "r²SCAN single point, 39 runs: from 7 s (14 atoms, 192 k-points, light settings) to 50 s (14 atoms, 450 k-points, spin-polarised) on 16 vCPUs, summing to 13 min.", "r²SCAN relaxation, 5 runs (spin-polarised): from 16 s (14 atoms, 192 k-points, 6 steps) to 54 s (28 atoms, 90 k-points, 6 steps) on 16 vCPUs (AMD EPYC), summing to 2.9 min.", "r²SCAN single point with band energies (28 atoms, 225 k-points, bands at 131 k-points, spin-polarised): 65 s on 16 vCPUs (AMD EPYC).", "Together these used 4.5 vCPU-hours."]}}